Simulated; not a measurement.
{"formula": "SrCaMgSbP", "space_group": "Cmc2_1", "property": "surface energy and band edges", "of": {"face": "(0 1 0)", "termination": "Sr, with P at 0.84 Å beneath it as cut"}, "method": {"name": "r²SCAN+rVV10 on a slab, with HSE06 for the band edges that are marked so", "program": "dft", "known_error": "In our tests on ten faces, ionisation energies were on average 0.4 eV off in HSE06 and 0.8 in r²SCAN, and up to 1.1 and 1.7 too low (MgO), and seven faces' affinities 0.3 and 0.4 eV off on average, and up to 0.9 and 1.2; the surface energy is untested."}, "notes": ["The band edges are the crystal's own, and leave out the face's states in the gap.", "The cut breaks 11.8 Sr–P (3.10 Å) bonds per nm², for the two new faces together.", "The slab is bare and stoichiometric. A learned potential (PET-OMat) chose its cut and starting positions, from which r²SCAN+rVV10 relaxed it, with its middle held. A reconstruction may have been missed.", "The values leave out spin–orbit coupling.", "The remaining notes are on the crystal's structure and ground state.", "The gap in r²SCAN+rVV10 is typically 20 to 30% too narrow, by our tests."], "structure": {"cell": {"a": 4.42, "b": 16.774, "c": 7.64}, "sites": [["Sr", "4a", 0, 0.2158, 0], ["Ca", "4a", 0, 0.0372, 0.3718], ["Mg", "4a", 0, 0.4034, 0.2028], ["Sb", "4a", 0, 0.4323, 0.5782], ["P", "4a", 0, 0.1656, 0.6154]], "relaxed_in": "r²SCAN+rVV10", "starting_structure": "a calculated one from the Open Quantum Materials Database", "slab": {"atoms": 30, "thickness_A": 25.2, "surface_cell": {"a": 4.42, "b": 7.64, "gamma": 90.0}}}, "values": {"surface_energy_J_per_m2": 0.98, "ionisation_energy_eV": 2.55, "electron_affinity_eV": 1.35, "ionisation_energy_hse06_eV": 2.66, "electron_affinity_hse06_eV": 1.19, "gap_at_face_eV": 1.0, "empty_surface_states_below_conduction_bottom_eV": 0.2, "tensile_surface_stress_averaged_over_directions_N_per_m": -0.9, "outer_atoms_move_out_from_slab_middle_A": {"Sr": -0.34}}, "ground_state": {"method": "r²SCAN+rVV10", "program": "dft", "energy_above_hull_meV_per_atom": 15, "magnetic_order": "none"}, "run_times": {"this_property": ["The learned potential PET-OMat, first guess at the structure, which DFT may not use (10 atoms): 9 s on 4 vCPUs (AMD EPYC).", "The learned potential PET-OMat, screening and relaxations of candidate slabs, 3 runs (at most 128 atoms): from 39 s (1 face) to 3.6 min (13 faces) on 16 vCPUs (AMD EPYC), summing to 5.0 min.", "r²SCAN+rVV10 relaxation in a fixed cell, 6 runs (cell with vacuum): from 19 s (20 atoms, 12 k-points, 5 steps) to 67 s (80 atoms, 6 k-points, 5 steps) on 16 vCPUs (AMD EPYC), summing to 4.3 min.", "r²SCAN+rVV10 single point, 7 runs: from 12 s (10 atoms, 128 k-points) to 66 s (80 atoms, 8 k-points, cell with vacuum) on 16 vCPUs (AMD EPYC), summing to 3.1 min.", "r²SCAN+rVV10 single point, 5 runs: from 12 s (10 atoms, 45 k-points) to 32 s (30 atoms, 4 k-points, cell with vacuum) on 4 vCPUs (AMD EPYC), summing to 1.7 min.", "r²SCAN+rVV10 single point with band energies, 3 runs (cell with vacuum): from 56 s (30 atoms, 15 k-points, bands at 26 k-points) to 3.5 min (80 atoms, 8 k-points, bands at 14 k-points) on 16 vCPUs (AMD EPYC), summing to 5.5 min.", "r²SCAN+rVV10 single point with band energies, 2 runs (10 atoms, bands at 1 k-point): 14 s (48 k-points) and 14 s (36 k-points) on 4 vCPUs (AMD EPYC).", "HSE06 single point with band energies (10 atoms, 48 k-points, bands at 1 k-point): 27 s on 16 vCPUs (AMD EPYC).", "HSE06 single point, 3 runs (cell with vacuum): from 28 s (20 atoms, 6 k-points) to 2.6 min (50 atoms, 3 k-points) on 16 vCPUs (AMD EPYC), summing to 3.9 min.", "Together these used 6.1 vCPU-hours.", "These runs were for 3 cuts of its faces together."]}}